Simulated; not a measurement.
{"material": "amorphous Al₂Si₂O₇ on 4H-SiC", "family": "amorphous insulators on GaN and silicon carbide", "design": {"channel": "4H-SiC", "host": "Al", "guest": "Si", "share": 0.5, "nitrogen": 0}, "what": "one cell of amorphous Al₂Si₂O₇", "formula": "Al22O77Si22", "method": "Quenched from the melt with the learned potential PET-MAD, which also gave the vibrations, and relaxed with its cell in r²SCAN (our DFT code). The gap with vibrations is from one snapshot, so its difference from the gap at rest is noisy. A gap is at Γ. It passes over one filled level for every 20 anions, and up to as many empty ones that are spread over fewer than ten atoms. The optical permittivity is from r²SCAN in VASP.", "check_against_measurements": {"summary": "Barriers for holes were compared with 18 photoemission values from three groups, mostly of simple oxides on GaN. A change of insulator within one group's values was 0.63 eV off, against 1.03 eV for predicting no change, but among the metal oxides alone it was hardly better than predicting no change. Barriers for electrons failed the same check (1.6 eV off, no better than no change), and oxynitrides, the interface's own dipole and the other properties are unchecked.", "properties": {"barrier for holes": {"bar": "missed, with an error in a change of 0.63 eV, where 0.5 was allowed and predicting no change gives 1.03", "least_change_taken_as_resolved": "0.65 eV"}}, "failed": {"barrier for electrons": "an error in a change of 1.63 eV, against a bar of 0.50 and 1.60 for predicting no change"}}, "known_limit": "Against 12 measured cases on GaN and SiC, ten of this method's conduction edges were within about 0.8 eV, as often high as low. MgO's was about 3 eV too low, and that of an oxide of Al and Ti 1.5 eV too high. So a change in the barrier for electrons between insulators was no better than predicting none.", "caveats": ["By our own rule, a cell is partly crystallised if its cations' strongest Bragg peak is over half a perfect crystal's. Glassy ones have 0.15 to 0.4 of it, and some lie between.", "The hybrid's gaps of these glasses can miss those of real films by about 2 eV either way. Silica's is 9.9 eV against a measured 8.9 (Afanas'ev and Stesmans, 2000), and MgO's barriers on GaN are 2.3 eV for holes and 0.1 for electrons, against a measured 1.2 and 2.8 (Supardan and colleagues, 2019)."], "quench_ps": 13.8, "partly_crystallised": false, "density_g_cm3": 2.507, "optical_permittivity_zz": 2.336, "gap_ev": {"r2scan": 5.024, "hse06": 6.137, "dielectric_dependent_pbe0": 8.743, "dielectric_dependent_pbe0_with_vibrations": 8.454}, "cations": {"Al": {"anions_around": 4.318, "median_bond_angstrom": 1.792}, "Si": {"anions_around": 4.045, "median_bond_angstrom": 1.622}}, "largest_force_left_ev_angstrom": 0.033, "structure_from_learned_potential": {"lattice_angstrom": [[11.803, 0.0, 0.0], [0.0, 11.803, 0.0], [0.0, 0.0, 11.803]], "sites_fractional": [["O", 0.1156, 0.4632, 0.6664], ["O", 0.3762, 0.6022, 0.2198], ["O", 0.5454, 0.4663, 0.1972], ["O", 0.4542, 0.8989, 0.8343], ["O", 0.0601, 0.8923, 0.0791], ["O", 0.3458, 0.4019, 0.1213], ["O", 0.2331, 0.993, 0.4362], ["Si", 0.1996, 0.8617, 0.389], ["O", 0.643, 0.6414, 0.0984], ["O", 0.2216, 0.0183, 0.9764], ["O", 0.8066, 0.6466, 0.3369], ["O", 0.6249, 0.1025, 0.1844], ["O", 0.5128, 0.5118, 0.8629], ["O", 0.5805, 0.1395, 0.4216], ["Al", 0.4466, 0.8806, 0.3112], ["O", 0.3755, 0.4086, 0.3372], ["Si", 0.5241, 0.0543, 0.5052], ["Al", 0.6633, 0.1804, 0.3072], ["O", 0.0161, 0.7072, 0.6796], ["Si", 0.207, 0.688, 0.9467], ["O", 0.019, 0.0751, 0.3404], ["Si", 0.8625, 0.5966, 0.2185], ["Si", 0.3736, 0.2862, 0.0543], ["Al", 0.8873, 0.6182, 0.6919], ["Si", 0.6512, 0.5078, 0.1193], ["O", 0.7393, 0.0748, 0.8061], ["Al", 0.6745, 0.4285, 0.4037], ["O", 0.1567, 0.6495, 0.2907], ["O", 0.4981, 0.9256, 0.4466], ["Al", 0.9044, 0.9083, 0.5712], ["Al", 0.9725, 0.7829, 0.8271], ["Al", 0.7519, 0.0505, 0.6524], ["O", 0.1493, 0.4315, 0.3429], ["O", 0.0345, 0.5904, 0.4622], ["Si", 0.0074, 0.4004, 0.7228], ["O", 0.2588, 0.8061, 0.8736], ["Al", 0.3842, 0.5518, 0.812], ["O", 0.4643, 0.7185, 0.4985], ["O", 0.6689, 0.7596, 0.4587], ["O", 0.41, 0.0891, 0.567], ["Si", 0.0798, 0.0105, 0.7246], ["O", 0.8636, 0.2407, 0.4422], ["Al", 0.0356, 0.9713, 0.2121], ["O", 0.7429, 0.4015, 0.5292], ["O", 0.7609, 0.2078, 0.648], ["Al", 0.1647, 0.1094, 0.3339], ["O", 0.4322, 0.1905, 0.1345], ["O", 0.5033, 0.8107, 0.0382], ["O", 0.0481, 0.1625, 0.9901], ["Si", 0.5342, 0.9037, 0.946], ["Al", 0.2902, 0.0088, 0.5867], ["O", 0.2684, 0.5799, 0.9011], ["Al", 0.1451, 0.8963, 0.9554], ["Al", 0.2664, 0.6952, 0.2106], ["O", 0.6709, 0.322, 0.3107], ["O", 0.1501, 0.0832, 0.1793], ["O", 0.888, 0.6963, 0.1297], ["O", 0.4563, 0.3142, 0.9506], ["Si", 0.502, 0.0738, 0.1302], ["O", 0.5936, 0.5524, 0.403], ["O", 0.2342, 0.7309, 0.0722], ["Al", 0.3378, 0.7196, 0.5808], ["Si", 0.5612, 0.6809, 0.4043], ["O", 0.8642, 0.2481, 0.8848], ["O", 0.3848, 0.6905, 0.7335], ["O", 0.6173, 0.9961, 0.5944], ["O", 0.206, 0.0521, 0.6964], ["Si", 0.1709, 0.1252, 0.0428], ["Al", 0.5833, 0.844, 0.5596], ["O", 0.7796, 0.0512, 0.0473], ["O", 0.6335, 0.3166, 0.821], ["O", 0.8896, 0.9346, 0.1875], ["O", 0.7733, 0.4972, 0.1841], ["O", 0.3093, 0.817, 0.3106], ["Si", 0.4112, 0.472, 0.2192], ["O", 0.2649, 0.3763, 0.5238], ["O", 0.8934, 0.8078, 0.468], ["Al", 0.7211, 0.8057, 0.7686], ["O", 0.2438, 0.6012, 0.58], ["Si", 0.5637, 0.3934, 0.9079], ["O", 0.8095, 0.6275, 0.5688], ["O", 0.3353, 0.8668, 0.6476], ["Si", 0.8269, 0.2981, 0.5589], ["O", 0.4408, 0.9827, 0.2111], ["O", 0.8092, 0.9054, 0.6899], ["O", 0.0004, 0.1093, 0.7763], ["Si", 0.2449, 0.4644, 0.624], ["O", 0.9206, 0.4961, 0.7616], ["Si", 0.7595, 0.003, 0.1743], ["O", 0.0367, 0.9512, 0.6103], ["O", 0.9427, 0.3273, 0.6264], ["Al", 0.7447, 0.2273, 0.8039], ["O", 0.5236, 0.0287, 0.0013], ["Si", 0.2568, 0.3602, 0.3882], ["O", 0.2371, 0.2282, 0.363], ["O", 0.5327, 0.7551, 0.2875], ["O", 0.0695, 0.908, 0.8206], ["O", 0.0604, 0.3196, 0.8209], ["O", 0.074, 0.7204, 0.9243], ["O", 0.1985, 0.7813, 0.5021], ["O", 0.8353, 0.7125, 0.7959], ["O", 0.6829, 0.8877, 0.176], ["Al", 0.9219, 0.829, 0.0785], ["Al", 0.5998, 0.7701, 0.1429], ["Si", 0.9929, 0.2109, 0.8724], ["Al", 0.7803, 0.9838, 0.9199], ["O", 0.6649, 0.8818, 0.8935], ["Al", 0.8874, 0.1047, 0.4015], ["O", 0.9745, 0.5277, 0.2542], ["O", 0.0963, 0.8744, 0.3075], ["Si", 0.3611, 0.8199, 0.7795], ["O", 0.3418, 0.4536, 0.7141], ["O", 0.7855, 0.0842, 0.2922], ["O", 0.8381, 0.0317, 0.5224], ["Si", 0.0795, 0.5497, 0.3385], ["Al", 0.1033, 0.67, 0.5618], ["O", 0.6502, 0.426, 0.0108], ["O", 0.8845, 0.8699, 0.9355], ["Si", 0.8071, 0.705, 0.4592], ["O", 0.2509, 0.2333, 0.0252], ["O", 0.607, 0.7783, 0.685]]}, "structure_after_r2scan": {"lattice_angstrom": [[11.94, -0.01, 0.1], [-0.01, 11.9, 0.326], [0.1, 0.326, 11.402]], "sites_fractional": [["O", 0.1113, 0.482, 0.6658], ["O", 0.3616, 0.6025, 0.2038], ["O", 0.5346, 0.477, 0.1945], ["O", 0.4525, 0.8961, 0.8296], ["O", 0.0547, 0.8949, 0.0831], ["O", 0.3465, 0.3967, 0.1177], ["O", 0.2325, 0.9883, 0.4343], ["Si", 0.1961, 0.8579, 0.3961], ["O", 0.648, 0.6495, 0.0892], ["O", 0.2295, 0.0149, 0.9746], ["O", 0.8094, 0.6555, 0.3467], ["O", 0.6257, 0.0963, 0.174], ["O", 0.5171, 0.5145, 0.8597], ["O", 0.5774, 0.1355, 0.4089], ["Al", 0.4435, 0.8714, 0.3143], ["O", 0.3622, 0.4116, 0.3401], ["Si", 0.5222, 0.0503, 0.4999], ["Al", 0.6607, 0.181, 0.2918], ["O", 0.0157, 0.7003, 0.6909], ["Si", 0.2055, 0.6878, 0.9486], ["O", 0.0197, 0.0723, 0.3372], ["Si", 0.8584, 0.6014, 0.2299], ["Si", 0.3799, 0.2842, 0.0532], ["Al", 0.8856, 0.6166, 0.7081], ["Si", 0.6451, 0.5174, 0.1199], ["O", 0.7356, 0.0847, 0.8007], ["Al", 0.6898, 0.4386, 0.3641], ["O", 0.1448, 0.6449, 0.2767], ["O", 0.4981, 0.9206, 0.4484], ["Al", 0.9003, 0.9142, 0.5748], ["Al", 0.975, 0.7774, 0.8367], ["Al", 0.7482, 0.0588, 0.6463], ["O", 0.1404, 0.4312, 0.3563], ["O", 0.0315, 0.5939, 0.4673], ["Si", 0.0054, 0.403, 0.7177], ["O", 0.2552, 0.8019, 0.8628], ["Al", 0.383, 0.5485, 0.8232], ["O", 0.4622, 0.7103, 0.499], ["O", 0.6646, 0.7566, 0.4629], ["O", 0.4093, 0.0866, 0.5613], ["Si", 0.0808, 0.0023, 0.7275], ["O", 0.884, 0.2471, 0.426], ["Al", 0.034, 0.9698, 0.2169], ["O", 0.763, 0.4127, 0.4923], ["O", 0.7676, 0.2194, 0.6336], ["Al", 0.1645, 0.1081, 0.3337], ["O", 0.4343, 0.1869, 0.14], ["O", 0.5001, 0.8149, 0.0433], ["O", 0.0588, 0.1604, 0.9871], ["Si", 0.5314, 0.9077, 0.9428], ["Al", 0.2922, 0.0053, 0.5841], ["O", 0.2778, 0.5814, 0.9257], ["Al", 0.1567, 0.8908, 0.9699], ["Al", 0.2596, 0.7016, 0.2094], ["O", 0.6663, 0.32, 0.2933], ["O", 0.1594, 0.0789, 0.1792], ["O", 0.8842, 0.697, 0.13], ["O", 0.4722, 0.3152, 0.9528], ["Si", 0.5014, 0.0708, 0.1264], ["O", 0.5976, 0.5507, 0.3991], ["O", 0.2285, 0.7571, 0.0668], ["Al", 0.3357, 0.7155, 0.579], ["Si", 0.5621, 0.6755, 0.4087], ["O", 0.8733, 0.2453, 0.8754], ["O", 0.3829, 0.6858, 0.7353], ["O", 0.6172, 0.996, 0.5924], ["O", 0.2058, 0.0428, 0.6951], ["Si", 0.1814, 0.1223, 0.0373], ["Al", 0.5858, 0.8435, 0.5637], ["O", 0.7864, 0.0528, 0.0389], ["O", 0.6505, 0.3301, 0.8195], ["O", 0.8875, 0.9355, 0.1956], ["O", 0.7538, 0.5078, 0.2142], ["O", 0.3045, 0.8117, 0.3145], ["Si", 0.4002, 0.4744, 0.2148], ["O", 0.2591, 0.3664, 0.5397], ["O", 0.88, 0.8158, 0.4757], ["Al", 0.7228, 0.8036, 0.7776], ["O", 0.2538, 0.5917, 0.5745], ["Si", 0.5758, 0.3993, 0.9074], ["O", 0.8044, 0.6284, 0.5858], ["O", 0.342, 0.8641, 0.6384], ["Si", 0.8383, 0.3091, 0.5375], ["O", 0.44, 0.9776, 0.211], ["O", 0.8049, 0.9118, 0.698], ["O", 0.0035, 0.1026, 0.7747], ["Si", 0.2446, 0.4604, 0.6333], ["O", 0.9177, 0.4874, 0.7712], ["Si", 0.7603, 0.0044, 0.1717], ["O", 0.0326, 0.9479, 0.6133], ["O", 0.948, 0.3423, 0.6114], ["Al", 0.7532, 0.2346, 0.7948], ["O", 0.5175, 0.0323, 0.9919], ["Si", 0.2472, 0.3575, 0.3983], ["O", 0.2264, 0.228, 0.3713], ["O", 0.531, 0.7516, 0.2863], ["O", 0.0726, 0.9008, 0.8321], ["O", 0.0683, 0.3127, 0.8054], ["O", 0.0727, 0.7019, 0.9302], ["O", 0.1957, 0.7734, 0.5135], ["O", 0.8358, 0.7109, 0.8099], ["O", 0.687, 0.8871, 0.1739], ["Al", 0.9172, 0.8348, 0.0851], ["Al", 0.6033, 0.7735, 0.142], ["Si", 0.9999, 0.205, 0.8653], ["Al", 0.7811, 0.9846, 0.912], ["O", 0.6628, 0.8869, 0.8956], ["Al", 0.8887, 0.1114, 0.3912], ["O", 0.9631, 0.5225, 0.2637], ["O", 0.092, 0.8689, 0.3162], ["Si", 0.3639, 0.8157, 0.7753], ["O", 0.328, 0.4478, 0.7378], ["O", 0.7855, 0.0911, 0.2838], ["O", 0.8379, 0.039, 0.5196], ["Si", 0.0715, 0.5484, 0.3427], ["Al", 0.105, 0.6489, 0.5781], ["O", 0.6584, 0.4357, 0.0137], ["O", 0.8811, 0.8701, 0.9367], ["Si", 0.8015, 0.709, 0.4713], ["O", 0.263, 0.2294, 0.0144], ["O", 0.6099, 0.7755, 0.6944]]}, "run_times": ["r²SCAN and HSE06 on the channel's crystal in our DFT code (8 atoms): 8 s on 16 vCPUs (Intel Xeon).", "melt, quench and vibrations of the glass with PET-MAD, 6 runs (121 atoms): 1,973 to 2,787 s each on 4 vCPUs (AMD EPYC).", "r²SCAN relaxation of the glass in our DFT code, 6 runs (121 atoms): 88 to 274 s each on 16 vCPUs (AMD EPYC).", "levels of the glass in our DFT code, once with HSE06 and twice with dielectric-dependent PBE0, 6 runs (121 atoms): 221 to 248 s each on 16 vCPUs (AMD EPYC).", "melt and quench of the insulator on the channel with PET-MAD, 10 runs (290 atoms): 1,175 to 1,760 s each on 16 vCPUs (AMD EPYC).", "r²SCAN relaxation of the stack in our DFT code, 10 runs (386 atoms): 161 to 604 s each on 16 vCPUs (AMD EPYC, Intel Xeon)."]}